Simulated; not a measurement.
{"formula": "Pd2Cu5Zn", "space_group": "Pbam", "property": "electric field gradients and quadrupole couplings", "method": {"name": "r²SCAN", "program": "our DFT code", "known_error": "In our tests on 74 crystals, 83 quadrupole couplings of various elements lay typically 10% from the measured ones, and within 25% four times in five, though small ones can be far off."}, "notes": ["The gradients are for atoms at rest. Vzz is the tensor's principal value of largest size. A coupling is the size of eQVzz/h, for the isotope's tabulated quadrupole moment Q (Stone, IAEA, INDC(NDS)-0833, 2021). A site's number counts its element's sites in the structure's order.", "The gradient at Pd is what is left of large parts that cancel. In our repeats of gradients over 0.3 × 10²¹ V/m² that passed our other checks, our DFT code's and VASP's sizes differed by over a quarter at 3 of 36 sites of Pd and 12 of 55 of Pt."], "caution": "Some of these results are doubtful; see the notes after them.", "values": {"sites": {"Pd": {"Vzz_1e21_V_per_m2": -1.84, "asymmetry": 0.1, "isotope": "105Pd", "quadrupole_coupling_size_MHz": 29.3, "highest_NQR_line_MHz": 8.79}, "Cu1": {"Vzz_1e21_V_per_m2": 3.49, "asymmetry": 0.19, "Vzz_axis": "at 46° to its shortest bond (to Cu)", "isotope": "63Cu", "quadrupole_coupling_size_MHz": 18.5, "highest_NQR_line_MHz": 9.33}, "Cu2": {"Vzz_1e21_V_per_m2": 3.31, "asymmetry": 0.24, "Vzz_axis": "along c", "isotope": "63Cu", "quadrupole_coupling_size_MHz": 17.6, "highest_NQR_line_MHz": 8.88}, "Cu3": {"Vzz_1e21_V_per_m2": 2.82, "asymmetry": 0.08, "Vzz_axis": "at 46° to its shortest bond (to Cu)", "isotope": "63Cu", "quadrupole_coupling_size_MHz": 15.0, "highest_NQR_line_MHz": 7.51}, "Zn": {"Vzz_1e21_V_per_m2": 3.68, "asymmetry": 0.02, "isotope": "67Zn", "quadrupole_coupling_size_MHz": 10.9, "highest_NQR_line_MHz": 3.26}}}, "structure": {"cell": {"a": 5.248, "b": 10.49, "c": 3.656}, "sites": [["Pd", "4g", 0.2402, 0.3773, 0], ["Cu", "2b", 0, 0, 0.5], ["Cu", "4g", 0.2379, 0.1285, 0], ["Cu", "4h", 0.0107, 0.7515, 0.5], ["Zn", "2d", 0, 0.5, 0.5]], "relaxed_in": "r²SCAN", "starting_structure": "a calculated one from the Alexandria database"}, "ground_state": {"method": "r²SCAN", "program": "our DFT code", "energy_above_hull_meV_per_atom": 16, "magnetic_order": "none"}, "notes_on_the_results": {"notes": ["By Löwdin's projections, Cu1's d orbitals hold 9.81 electrons, and dxy + dx²−y² − (dxz + dyz)/2 − dz² is 0.00, with z along the axis of Vzz; Cu2's d orbitals hold 9.81 electrons, and dxy + dx²−y² − (dxz + dyz)/2 − dz² is 0.00, with z along the axis of Vzz; Cu3's d orbitals hold 9.81 electrons, and dxy + dx²−y² − (dxz + dyz)/2 − dz² is −0.01, with z along the axis of Vzz. These counts move charge from anions to cations, so they compare only between sites with like neighbours, and to about 0.03 electron. A positive imbalance makes Vzz more positive, but uneven p orbitals, which aren't counted, often outweigh it.", "At Pd and Zn, a coarser mesh of k-points may change the gradient by up to a quarter, or by 0.04 × 10²¹ V/m² where it is small."]}, "run_times": {"this_property": ["Our DFT code, r²SCAN single point with electric field gradients, 2 runs (16 atoms): 41 s (420 k-points) and 55 s (936 k-points) on 16 vCPUs (Intel Xeon).", "Our DFT code, r²SCAN single point (16 atoms, 420 k-points): 44 s on 16 vCPUs (Intel Xeon).", "Together these used 37 vCPU-minutes."]}}